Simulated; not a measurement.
{"material": "amorphous SiO₂/largely crystalline HfO₂ with an oxide layer of 75% Li and 25% Sc", "family": "dipole layers between amorphous silica and largely crystalline hafnia", "design": {"dopant": "Li", "codopant": "Sc", "share": 25}, "added_cations_1e14_per_cm2": {"Li": 5.44, "Sc": 1.81}, "method": "Learned potentials made this structure. NEP89 quenched the two films, and PET-MAD relaxed them, and then, with every mass set to 25 u, melted the middle of the stack at 5000 K, held it at 3200 K for 4.5 ps, cooled it to 1400 K in 9 ps and then to 100 K, and relaxed it. r²SCAN at 500 eV (PAW, Γ point, dipole correction) then relaxed it for up to 12 steps, towards 0.12 eV/Å. Atoms tagged 0 stayed where the potentials put them, and those tagged 2 moved as one body. The undoped stacks' and crystalline oxides' values were calculated beforehand in the DFT code, with the same PAW files. A threshold shift is the vacuum step of a blank, which is the same stack with a layer of HfO₂, less this stack's.", "check_against_measurements": "This method missed its check: for six elements, differences between mean shifts were 0.32 V off, where 0.25 was allowed and predicting no change gives 0.44. That supports a large change's direction, and not its size. The other quantities are unchecked. No measured shift was compared for Li. Measured with Sc alone, in other stacks: −0.05 V for a whole film of its oxide, with fixed charge taken out (Adachi et al., ECS Transactions 11(4), 157, 2007).", "limits": "There is no silicon channel, gate metal or fixed charge, and the layer was put at the interface by hand. The potentials have no explicit long-range electrostatics. PET-MAD's energies favour large dipoles more than r²SCAN's do, so it probably exaggerates differences between layers. The slab's free faces can set its gap. The melt's height is fixed by an assumed volume for each oxide, which the added thickness mostly repeats.", "note": "This is one small glass. Its step scatters from glass to glass by 0.6 to 1.2 V, depending on the layer, so only the mean of many is a prediction. A state's shares are as the DFT code divides it among the atoms, and another division would give other shares.", "zero_of_the_shifts": "The blank only adds HfO₂ to HfO₂, which should shift nothing, yet its vacuum step lies 0.26 ± 0.05 V from that of the stack with no layer, for an unknown cause. So the zero of these shifts is unsure by about that much, and those from the blank were mostly more negative than the measured ones.", "threshold_shift_of_all_cells_V": {"mean": -0.676, "standard_error": 0.066, "cells": 127, "mean_from_the_stack_with_no_layer": -0.414}, "r2SCAN": {"vacuum_step_hafnia_less_silica_eV": -0.368, "slab_gap_eV": 4.087, "highest_filled_state_shares": {"O": 0.92, "Si": 0.02, "Hf": 0.01, "Li": 0.01, "Sc": 0.04}, "lowest_empty_state_shares": {"O": 0.37, "Si": 0.0, "Hf": 0.61, "Li": 0.0, "Sc": 0.01}, "threshold_shift_V": -0.406, "largest_force_left_eV_per_angstrom": 0.111, "dopants": {"Li": {"effective_coordination_number": 3.24, "oxygen_bond_angstrom": 1.933, "share_of_its_oxygens_on_Si": 0.45, "share_of_its_oxygens_on_Hf": 0.75}, "Sc": {"effective_coordination_number": 3.81, "oxygen_bond_angstrom": 1.986, "share_of_its_oxygens_on_Si": 0.43, "share_of_its_oxygens_on_Hf": 0.71}}, "Si_O_Si_bridges": 40, "oxygens_on_one_Si": 16, "O_O_bonds": 0}, "structure_from_the_learned_potentials": {"cell_angstrom": [10.5, 10.5, 28.0], "elements": "O O O O O O Si O O O O Si O Si O O O O O O Si Si O O O Si O O Si Si O O Si O O O Si Si O O O Si O Si O Si O O O O O Si Si Si O O Si Si O Si O Si O Si O O O Si O O O Si O O O Hf O O O Hf Hf Hf O O O Hf Hf O O O O O O O O O O O Hf O O Hf O Hf O Hf O O Hf Hf O O Hf O O Hf Hf Hf O O O O O Hf Hf Hf O O O O O O Hf O O O Hf Hf O O Hf Hf O O Li Li Li O Li Sc O O Li Li O Sc O O", "tags": "10001101011011010100010001101011110100110100101110011000110110110010001012112222121121221212222111111221211221212112211222212111121221121112221211111111111111", "positions_angstrom": [[0.388, 1.376, 19.069], [0.661, 9.747, 8.381], [6.392, 0.08, 6.116], [7.056, 6.276, 8.006], [9.676, 0.74, 11.946], [7.366, 1.609, 11.916], [3.548, 4.322, 8.628], [3.871, 9.57, 13.299], [1.014, 5.761, 5.758], [2.586, 8.25, 9.311], [5.609, 7.683, 13.135], [2.032, 4.522, 6.057], [3.391, 7.495, 11.636], [6.609, 8.914, 10.134], [0.21, 8.219, 6.263], [8.685, 1.805, 9.598], [8.786, 9.761, 7.106], [3.382, 5.634, 9.629], [6.623, 9.384, 8.53], [3.448, 2.837, 9.275], [7.683, 5.137, 8.937], [4.546, 8.562, 12.271], [4.848, 4.446, 7.658], [6.923, 8.059, 6.18], [3.56, 4.6, 5.405], [10.498, 5.814, 9.697], [4.195, 3.019, 12.961], [0.083, 6.417, 8.169], [1.855, 9.692, 9.464], [8.781, 2.547, 8.13], [5.278, 9.342, 11.0], [2.423, 4.828, 12.247], [0.426, 10.308, 17.147], [0.809, 9.222, 18.3], [0.452, 0.403, 6.003], [1.285, 2.382, 11.823], [10.4, 6.648, 6.559], [6.131, 1.59, 6.683], [0.53, 4.359, 10.302], [6.632, 7.295, 10.506], [1.228, 3.154, 5.608], [1.035, 4.007, 11.838], [7.602, 1.926, 7.243], [0.953, 1.858, 6.569], [1.035, 6.745, 10.59], [5.069, 4.354, 6.052], [8.895, 5.79, 9.895], [3.886, 0.957, 15.187], [1.205, 0.359, 13.516], [2.431, 1.623, 7.178], [10.278, 2.245, 7.623], [0.837, 0.825, 12.021], [8.349, 0.877, 10.904], [3.51, 1.493, 8.371], [5.62, 2.829, 5.731], [5.017, 1.381, 7.837], [6.449, 5.802, 11.243], [5.308, 1.653, 15.473], [8.871, 6.285, 6.073], [3.984, 4.564, 12.821], [1.302, 10.212, 10.913], [7.275, 6.494, 6.414], [5.014, 5.346, 11.838], [2.653, 6.956, 10.277], [2.263, 4.556, 7.669], [8.531, 4.134, 7.998], [7.891, 9.826, 10.63], [10.399, 9.663, 6.935], [6.222, 5.468, 5.659], [3.064, 0.186, 9.18], [1.658, 8.224, 13.957], [7.186, 9.444, 6.995], [6.527, 9.272, 18.342], [3.928, 10.233, 22.583], [3.151, 8.729, 16.619], [9.178, 6.034, 17.685], [9.164, 2.586, 20.581], [7.424, 7.793, 22.537], [7.43, 10.236, 22.585], [5.675, 3.834, 22.165], [9.201, 2.36, 18.437], [7.427, 1.176, 21.06], [7.326, 5.506, 15.04], [7.391, 6.404, 18.799], [3.926, 2.54, 22.532], [7.803, 9.478, 16.437], [3.93, 6.42, 21.059], [9.177, 0.056, 20.771], [9.35, 0.403, 17.304], [3.924, 4.983, 22.591], [0.454, 3.36, 17.6], [2.17, 2.58, 20.58], [0.43, 4.98, 22.595], [9.172, 7.834, 20.58], [5.679, 0.057, 20.768], [8.881, 7.985, 17.159], [8.457, 10.036, 14.65], [5.139, 3.099, 16.214], [3.582, 4.602, 16.307], [7.564, 5.511, 12.344], [9.909, 5.492, 15.776], [5.68, 9.085, 22.157], [5.673, 2.584, 20.577], [5.78, 7.345, 18.135], [7.425, 4.985, 22.595], [0.284, 3.707, 15.637], [6.38, 1.766, 14.286], [0.42, 2.538, 22.536], [9.174, 3.835, 22.17], [5.759, 0.555, 18.469], [5.679, 5.304, 20.775], [3.945, 6.996, 18.899], [7.427, 6.423, 21.065], [1.619, 0.9, 16.842], [3.872, 1.036, 18.891], [2.181, 9.082, 22.158], [0.431, 6.417, 21.063], [2.619, 9.719, 14.911], [9.34, 7.439, 13.531], [2.186, 7.829, 20.573], [7.42, 2.542, 22.538], [3.934, 7.791, 22.531], [9.178, 5.308, 20.783], [2.226, 7.672, 18.014], [3.927, 1.171, 21.058], [8.921, 5.633, 13.762], [2.242, 6.013, 16.913], [6.17, 0.634, 16.53], [0.323, 6.372, 18.795], [0.436, 7.788, 22.529], [5.188, 5.896, 16.721], [2.179, 5.302, 20.773], [9.178, 9.087, 22.163], [8.434, 4.059, 17.728], [6.299, 8.119, 16.115], [0.428, 10.229, 22.588], [5.779, 6.644, 14.832], [2.179, 2.081, 18.383], [7.436, 1.442, 18.95], [2.175, 0.054, 20.769], [0.426, 1.17, 21.062], [2.176, 3.834, 22.165], [2.189, 3.596, 15.174], [5.68, 7.833, 20.573], [1.6, 4.915, 18.419], [2.933, 2.189, 14.049], [5.646, 1.998, 12.536], [0.515, 9.498, 15.753], [6.77, 4.218, 16.501], [10.362, 9.03, 13.954], [3.094, 3.754, 18.044], [9.4, 2.604, 14.84], [2.102, 6.746, 13.052], [9.6, 8.789, 19.023], [10.488, 4.486, 12.997], [8.234, 1.374, 13.81], [6.593, 4.687, 10.012], [4.133, 5.41, 14.273]]}, "structure_after_r2SCAN": {"cell_angstrom": [10.5, 10.5, 28.0], "elements": "O O O O O O Si O O O O Si O Si O O O O O O Si Si O O O Si O O Si Si O O Si O O O Si Si O O O Si O Si O Si O O O O O Si Si Si O O Si Si O Si O Si O Si O O O Si O O O Si O O O Hf O O O Hf Hf Hf O O O Hf Hf O O O O O O O O O O O Hf O O Hf O Hf O Hf O O Hf Hf O O Hf O O Hf Hf Hf O O O O O Hf Hf Hf O O O O O O Hf O O O Hf Hf O O Hf Hf O O Li Li Li O Li Sc O O Li Li O Sc O O", "tags": "10001101011011010100010001101011110100110100101110011000110110110010001012112222121121221212222111111221211221212112211222212111121221121112221211111111111111", "positions_angstrom": [[0.101, 1.023, 18.556], [0.661, 9.747, 8.381], [6.392, 0.08, 6.116], [7.056, 6.276, 8.006], [9.627, 0.56, 11.846], [7.263, 1.452, 11.682], [3.548, 4.322, 8.628], [3.81, 9.495, 13.223], [1.014, 5.761, 5.758], [2.559, 8.217, 9.195], [5.496, 7.505, 12.926], [2.032, 4.522, 6.057], [3.327, 7.467, 11.529], [6.571, 8.828, 10.104], [0.21, 8.219, 6.263], [8.723, 1.704, 9.537], [8.786, 9.761, 7.106], [3.347, 5.662, 9.539], [6.623, 9.384, 8.53], [3.448, 2.837, 9.275], [7.683, 5.137, 8.937], [4.468, 8.503, 12.189], [4.848, 4.446, 7.658], [6.923, 8.059, 6.18], [3.56, 4.6, 5.405], [10.456, 5.82, 9.667], [3.977, 2.779, 12.53], [0.083, 6.417, 8.169], [1.871, 9.661, 9.427], [8.781, 2.547, 8.13], [5.249, 9.302, 10.945], [2.238, 4.706, 12.075], [0.107, 10.021, 16.762], [0.474, 8.923, 17.898], [0.452, 0.403, 6.003], [1.165, 2.262, 11.463], [10.4, 6.648, 6.559], [6.131, 1.59, 6.683], [0.437, 4.317, 10.114], [6.541, 7.203, 10.448], [1.228, 3.154, 5.608], [0.902, 3.858, 11.619], [7.602, 1.926, 7.243], [0.953, 1.858, 6.569], [1.005, 6.716, 10.56], [5.069, 4.354, 6.052], [8.861, 5.835, 9.916], [3.659, 0.841, 15.01], [1.202, 0.483, 13.402], [2.431, 1.623, 7.178], [10.278, 2.245, 7.623], [0.78, 0.752, 11.891], [8.334, 0.722, 10.777], [3.51, 1.493, 8.371], [5.62, 2.829, 5.731], [5.017, 1.381, 7.837], [6.245, 5.747, 11.221], [5.115, 1.485, 15.179], [8.871, 6.285, 6.073], [3.806, 4.334, 12.537], [1.292, 10.075, 10.885], [7.275, 6.494, 6.414], [4.776, 5.176, 11.543], [2.603, 6.948, 10.185], [2.263, 4.556, 7.669], [8.531, 4.134, 7.998], [7.922, 9.644, 10.582], [10.399, 9.663, 6.935], [6.222, 5.468, 5.659], [3.064, 0.186, 9.18], [1.485, 8.259, 13.506], [7.186, 9.444, 6.995], [6.225, 9.031, 17.902], [3.615, 9.895, 22.084], [2.873, 8.512, 16.348], [8.833, 5.76, 17.126], [8.851, 2.249, 20.082], [7.111, 7.455, 22.038], [7.117, 9.898, 22.086], [5.362, 3.496, 21.666], [8.913, 2.048, 17.953], [7.114, 0.838, 20.561], [7.495, 5.529, 15.175], [7.072, 6.117, 18.324], [3.612, 2.202, 22.033], [7.498, 9.206, 16.005], [3.617, 6.082, 20.56], [8.864, -0.282, 20.272], [9.034, 0.116, 16.845], [3.612, 4.646, 22.092], [0.225, 3.044, 17.164], [1.857, 2.242, 20.081], [0.117, 4.642, 22.096], [8.859, 7.496, 20.08], [5.366, -0.281, 20.269], [8.594, 7.745, 16.738], [8.171, 9.743, 14.216], [5.002, 2.856, 16.044], [3.39, 4.365, 15.985], [7.069, 5.446, 12.596], [9.944, 5.185, 15.384], [5.367, 8.748, 21.658], [5.36, 2.246, 20.078], [5.471, 7.108, 17.729], [7.112, 4.647, 22.096], [0.183, 3.357, 15.209], [6.096, 1.676, 13.934], [0.107, 2.2, 22.036], [8.861, 3.497, 21.67], [5.458, 0.312, 17.997], [5.366, 4.967, 20.276], [3.642, 6.648, 18.448], [7.114, 6.086, 20.566], [1.343, 0.564, 16.378], [3.561, 0.72, 18.415], [1.868, 8.744, 21.659], [0.118, 6.08, 20.564], [2.381, 9.627, 14.722], [9.342, 7.149, 13.131], [1.873, 7.491, 20.074], [7.107, 2.204, 22.039], [3.621, 7.453, 22.032], [8.865, 4.97, 20.284], [1.892, 7.371, 17.646], [3.614, 0.833, 20.558], [8.856, 5.426, 13.608], [2.028, 5.761, 16.461], [6.012, 0.373, 16.081], [0.015, 6.079, 18.279], [0.122, 7.45, 22.03], [5.04, 5.593, 16.34], [1.866, 4.964, 20.274], [8.865, 8.749, 21.664], [8.188, 3.784, 17.359], [5.995, 7.854, 15.694], [0.115, 9.891, 22.089], [5.776, 6.273, 14.486], [1.902, 1.8, 17.928], [7.147, 1.161, 18.472], [1.862, -0.284, 20.27], [0.113, 0.832, 20.563], [1.863, 3.496, 21.666], [2.095, 3.317, 14.784], [5.367, 7.495, 20.074], [1.27, 4.622, 17.929], [2.768, 1.898, 13.686], [5.464, 1.783, 12.174], [0.208, 9.207, 15.362], [6.415, 4.052, 16.607], [10.146, 8.879, 13.52], [2.818, 3.489, 17.672], [9.159, 2.325, 14.585], [1.955, 6.682, 12.843], [9.253, 8.446, 18.534], [10.287, 4.178, 12.762], [7.949, 1.152, 13.6], [6.648, 4.63, 10.04], [4.074, 5.099, 13.986]]}, "run_times": ["melt and quench of 2 cells with the learned potential PET-MAD, 64 runs (158 atoms): 2,094 to 6,253 s each on 4 vCPUs (AMD EPYC, Intel Xeon).", "r²SCAN relaxation, 127 runs (158 atoms): 86 to 1,004 s each on 16 vCPUs (AMD EPYC, Intel Xeon).", "HSE06 single point, 4 runs (158 atoms): 359 to 595 s each on 16 vCPUs (AMD EPYC, Intel Xeon)."]}